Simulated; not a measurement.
{"formula": "La3GaO", "space_group": "C2/m", "property": "electric field gradients and quadrupole couplings", "method": {"name": "r²SCAN+rVV10", "program": "dft", "known_error": "These runs use the DFT code's usual PAW data, as the ground state did."}, "notes": ["The gradients are for atoms at rest. Vzz is the tensor's principal value of largest size. A coupling is the size of eQVzz/h, for the isotope's tabulated quadrupole moment Q (Stone, IAEA, INDC(NDS)-0833, 2021). A site's number counts its element's sites in the structure's order.", "At La1, La2, La3 and O, a coarser mesh of k-points may change the gradient by up to a quarter, or by 0.04 × 10²¹ V/m² where it is small.", "The gradients are those of the magnetic state, whose order, uneven filling of the orbitals or slight distortion can give a site a gradient or an asymmetry that the structure's symmetry forbids. Where it makes a site's atoms differ, the largest is given. An NQR line leaves out the hyperfine field of that order, which would split it.", "The remaining notes are on the crystal's structure and ground state.", "r²SCAN+rVV10 can give a metal moments that are too large, or that the real one lacks, and can choose the wrong order."], "caution": "Some of these results are doubtful; see the notes after them.", "structure": {"cell": {"a": 14.08, "b": 4.38, "c": 9.52, "beta": 98.53}, "sites": [["La", "4i", 0.0386, 0, 0.3213], ["La", "4i", 0.2417, 0, 0.6624], ["La", "4i", 0.3544, 0, 0.0552], ["Ga", "4i", 0.4078, 0, 0.4345], ["O", "4i", 0.2052, 0, 0.9028]], "relaxed_in": "r²SCAN+rVV10", "starting_structure": "a calculated one from the Alexandria database"}, "values": {"sites": {"La1": {"Vzz_1e21_V_per_m2": 10.1, "asymmetry": 0.45, "isotope": "139La", "quadrupole_coupling_size_MHz": 50.2, "highest_NQR_line_MHz": 10.5}, "La2": {"Vzz_1e21_V_per_m2": -13.6, "asymmetry": 0.35, "isotope": "139La", "quadrupole_coupling_size_MHz": 67.9, "highest_NQR_line_MHz": 14.4}, "La3": {"Vzz_1e21_V_per_m2": -12.2, "asymmetry": 0.99, "isotope": "139La", "quadrupole_coupling_size_MHz": 60.9, "highest_NQR_line_MHz": 11.7}, "Ga": {"Vzz_1e21_V_per_m2": 4.88, "asymmetry": 0.45, "Vzz_axis": "towards a neighbouring Ga", "isotope": "69Ga", "quadrupole_coupling_size_MHz": 20.2, "highest_NQR_line_MHz": 10.4}, "O": {"Vzz_1e21_V_per_m2": 0.63, "asymmetry": 0.53, "isotope": "17O", "quadrupole_coupling_size_MHz": 0.388, "highest_NQR_line_MHz": 0.111}}}, "ground_state": {"method": "r²SCAN+rVV10", "program": "dft", "energy_above_hull_meV_per_atom": 69, "magnetic_order": "antiferromagnetic"}, "notes_on_the_results": {"notes": ["Where the asymmetry is near 1, Vzz's sign and axis say little.", "The remaining notes are on the crystal's structure and ground state.", "Another structure of this formula, one built by analogy with a form of La₃AlO, in space group Pm-3m, lies 68 meV per atom below the crystal."]}, "run_times": {"this_property": ["r²SCAN+rVV10 single point with electric field gradients (20 atoms, 375 k-points, spin-polarised): 5.7 min on 16 vCPUs (Intel Xeon).", "r²SCAN+rVV10 single point with electric field gradients on a coarser k-mesh as a check (20 atoms, 192 k-points, spin-polarised): 3.5 min on 16 vCPUs (Intel Xeon).", "Together these used 2.5 vCPU-hours."]}}